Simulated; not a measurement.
{"formula": "ScInTeO6", "space_group": "P312", "property": "refractive index and optical absorption", "method": {"name": "r²SCAN by independent particles, moved to HSE06's gap, without excitons, local fields, phonons or spin–orbit coupling", "program": "dft", "known_error": "In our tests on 54 crystals with direct gaps over 1.2 eV, it missed the refractive index measured below the gap by 3% on average, while Abbe numbers were about a quarter too high, and absorption near the edge was often only half the measured."}, "notes": ["If p, d or f levels of Te form a band edge, spin–orbit coupling mixes them, which can shrink the spread between polarisations.", "The remaining notes are on the crystal's structure and ground state.", "The gap in r²SCAN is typically 20 to 30% too narrow, by our tests."], "structure": {"cell": {"a": 5.256, "c": 4.543}, "sites": [["Sc", "1a", 0, 0, 0], ["In", "1d", "1/3", "2/3", 0.5], ["Te", "1f", "2/3", "1/3", 0.5], ["O", "6l", 0.3569, 0.031, 0.7371]], "relaxed_in": "r²SCAN", "starting_structure": "a calculated one from the Alexandria database"}, "values": {"refractive_index_at_long_wavelengths": 1.95, "electronic_permittivity": 3.8, "refractive_index_at_589_nm": 1.99, "refractive_index_at_589_nm_by_polarisation": {"across c": 2.0, "along c": 1.95}, "birefringence_at_long_wavelengths": 0.055, "birefringence_at_589_nm": 0.054, "abbe_number": 37, "onset_of_direct_absorption_at_1_per_μm_eV": 4.63, "onset_above_band_gap_eV": 0.09, "onset_of_direct_absorption_at_10_per_μm_eV": 5.26, "direct_absorption_at_589_nm_per_μm": 0, "efficiency_of_an_ideal_solar_cell_0.5_μm_thick_by_direct_absorption_percent": 0.0}, "ground_state": {"method": "r²SCAN", "program": "dft", "energy_above_hull_meV_per_atom": 92, "magnetic_order": "none"}, "notes_on_the_results": {"notes": ["Every transition is moved up by 1.11 eV, which makes the least direct gap 4.56 eV, as in HSE06. The band gap in HSE06 is 4.54 eV, and without phonons nothing is absorbed between the two.", "The transition across r²SCAN's least direct gap, at Γ, is allowed: its Kane energy 2|p|²/m is 1.54 eV, as a mean over polarisations (0.00 across c and 4.6 along c).", "Some polarisation reaches 1 per μm at 4.57 eV, and at 4.91 eV all of them do, a spread of 0.34 eV. By axis, it is first reached at 4.91 eV across c and 4.57 eV along c.", "Up to 12 eV, the mean ε₂, smoothed by 0.1 eV, has peaks of 1.4 at 5.4 eV, 3.6 at 6.6 eV, 3.7 at 7.7 eV and 5.7 at 10.6 eV.", "The onsets share the error of HSE06's gap. In our tests on crystals other than halides to which it gave 4 to 6 eV, HSE06 missed 14 measured band gaps by 0.4 eV on average, nearly always too narrow, and 28 edges of absorption by as much, either way."]}, "run_times": {"this_property": ["HSE06 single point with band energies (9 atoms, 4×4×4 k-mesh, bands at 4 k-points): 14 s on 16 vCPUs (AMD EPYC).", "r²SCAN single point with independent-particle optics (9 atoms, 150 k-points, 69 bands, k·p interpolation between the k-points): 28 s on 4 vCPUs (Intel Xeon).", "r²SCAN single point with independent-particle optics (9 atoms, 150 k-points, 1 k-point for the optics, 20 empty bands): 12 s on 4 vCPUs (Intel Xeon).", "Together these used 6.4 vCPU-minutes."]}}